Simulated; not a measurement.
{"formula": "CdGaSbTe", "space_group": "R3m", "property": "orbital make-up of the electronic states", "method": {"name": "r²SCAN+rVV10, with Löwdin's projections of the states", "program": "our DFT code", "known_error": "In our tests on 61 crystals, our DFT code and VASP agreed within 0.05 eV on a centre and 1 point on a share nine times in ten, but another choice of orbitals often changes a share by 10 to 60% of itself, and typically moves a centre by 0.1 eV, or by 0.3 for an early metal's d and 0.7 for a metal's p."}, "notes": ["Our DFT code projects the states on free atoms' orbitals, made orthogonal by Löwdin's method, and our own script averages over energy, so counts and shares are approximate.", "A shell's centre is the mean energy of the middle 80% of its filled states, over all its element's atoms, and its marks are the means around their 10% and 90% points. Its count includes its share of the bonds, so a formally empty shell has one too.", "In our tests against measurement (in arXiv:1505.05245 and arXiv:2007.11150), r²SCAN put the d states of Zn and Cd 1.6 to 3.2 eV too high.", "Energies are from the valence-band top, and states are counted down to −17 eV. A shell may have gaps between its marks, so its centre is a mean and needn't be a level. Weight in a distant band can pull a mark far out, and the centre too.", "The shares of the highest filled and the lowest empty state are means over any states that are degenerate with them. Those within 0.3 eV can differ, since a flatter band nearby can outweigh that state.", "The rest of the states lies in shells that aren't named, such as most elements' outer s, or in no orbital, as between the atoms. Most metals' empty p shells aren't projected on, so their neighbours' counts and shares take in part of that weight.", "These states are calculated without spin–orbit coupling, which would split Sb 5p and Te 5p, and could mix or swap the make-up of the band edges.", "The remaining notes are on the crystal's structure and ground state.", "The ground state's two gaps alone don't show whether spin–orbit coupling has inverted the bands.", "Without spin–orbit coupling, a narrow gap in r²SCAN+rVV10 of a compound of Sb, Te, Hg or Tl can be too wide as well as too narrow.", "With spin–orbit coupling a gap in r²SCAN+rVV10 is usually too narrow, unless the bands are inverted, so it needn't be nearer the real one than the gap without."], "caution": "Some of these results are doubtful; see the notes after them.", "values": {"filled_shells": {"Cd 4d": {"electrons_per_atom": 10.0, "centre_eV": -8.69, "lower_mark_eV": -9.0, "upper_mark_eV": -8.4}, "Ga 4s": {"electrons_per_atom": 1.2, "centre_eV": -6.78, "lower_mark_eV": -10.8, "upper_mark_eV": -3.8}, "Ga 4p": {"electrons_per_atom": 1.9, "centre_eV": null, "lower_mark_eV": null, "upper_mark_eV": -1.3}, "Sb 5s": {"electrons_per_atom": 1.5, "centre_eV": -9.27, "lower_mark_eV": -10.4, "upper_mark_eV": -5.2}, "Sb 5p": {"electrons_per_atom": 3.6, "centre_eV": -2.42, "lower_mark_eV": -5.9, "upper_mark_eV": -0.9}, "Te 5s": {"electrons_per_atom": 1.8, "centre_eV": -11.33, "lower_mark_eV": -11.8, "upper_mark_eV": -7.1}, "Te 5p": {"electrons_per_atom": 4.8, "centre_eV": -2.54, "lower_mark_eV": -5.3, "upper_mark_eV": -0.9}}, "shares_within_0.3_eV_of_the_valence_band_top_percent": {"Sb 5p": 44, "Te 5p": 42, "Ga 4p": 9, "Cd 4d": 2, "the rest": 3}, "shares_within_0.3_eV_of_the_conduction_band_bottom_percent": {"Ga 4s": 40, "Sb 5s": 25, "Sb 5p": 15, "Ga 4p": 7, "Te 5p": 5, "Te 5s": 2, "the rest": 7}, "shares_of_the_highest_filled_state_percent": {"Sb 5p": 45, "Te 5p": 41, "Ga 4p": 10, "Cd 4d": 2, "the rest": 2}, "shares_of_the_lowest_empty_state_percent": {"Ga 4s": 46, "Sb 5s": 30, "Sb 5p": 6, "Ga 4p": 4, "Te 5s": 3, "Te 5p": 1, "the rest": 9}}, "structure": {"cell": {"a": 4.419, "c": 22.231}, "sites": [["Cd", "3a", 0, 0, 0], ["Ga", "3a", 0, 0, 0.4945], ["Sb", "3a", 0, 0, 0.1249], ["Te", "3a", 0, 0, 0.6143]], "relaxed_in": "r²SCAN+rVV10", "starting_structure": "a calculated one, made by putting other elements into a structure from the Materials Project or the Crystallography Open Database and relaxing it with the learned potential PET-OMat"}, "ground_state": {"method": "r²SCAN+rVV10", "program": "our DFT code", "energy_above_hull_meV_per_atom": 42, "magnetic_order": "none"}, "notes_on_the_results": {"notes": ["Part of Ga 4p lies far down, among the s bands, which pull its lower mark down to −10.2 eV, and can pull its centre too, which comes out at −4.02 eV, so neither is given as a value.", "At the conduction-band bottom the band is so light that few k-points lie near it, so the shares within 0.3 eV of it may be off by 10 points."]}, "run_times": {"this_property": ["Our DFT code, r²SCAN+rVV10 single point with density of states (4 atoms, 8×8×8 k-mesh, 15×15×15 k-mesh for the density of states): 20 s on 16 vCPUs (AMD EPYC)."]}}